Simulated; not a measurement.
{"formula": "WMoS4", "space_group": "Cmm2", "property": "Bader charges", "method": {"name": "r²SCAN+rVV10, with Bader's analysis of the density", "program": "our DFT code", "known_error": "In our tests on over 100 crystals, our DFT code's and VASP's mean charges of an element differed by 0.01 e in the median, and by about 0.3 e at most, in perchlorates, where our DFT code's match a calculation with all the electrons."}, "notes": ["A Bader charge is not an oxidation state: in a salt it's usually smaller, and in an alloy it also counts how the atoms share the space.", "Our own script averages the atoms' charges, and gives any maximum of the density on a bond between two like atoms of a non-metal or metalloid to those atoms.", "The values leave out spin–orbit coupling."], "caution": "The crystal's structure or ground state is in some doubt; see the notes after the results.", "structure": {"cell": {"a": 3.179, "b": 12.644, "c": 5.488}, "sites": [["W", "2a", 0, 0, 0], ["Mo", "2b", 0, 0.5, 0.4978], ["S", "4e", 0, 0.1233, 0.3318], ["S", "4e", 0, 0.3769, 0.833]], "relaxed_in": "r²SCAN+rVV10", "starting_structure": "a calculated one from the Open Quantum Materials Database"}, "values": {"mean_charges_e": {"W": 1.48, "Mo": 1.29, "S": -0.69}, "mean_basin_volumes_Å3": {"W": 12.7, "Mo": 12.3, "S": 21.3}}, "ground_state": {"method": "r²SCAN+rVV10", "program": "our DFT code", "energy_above_hull_meV_per_atom": 3, "magnetic_order": "none"}, "notes_on_the_results": {"notes": ["The remaining notes are on the crystal's structure and ground state.", "At its size, the gap in r²SCAN+rVV10 is typically 20 to 40% too narrow, by our tests, and can be under half the real one."]}, "run_times": {"this_property": ["Our DFT code, r²SCAN+rVV10 single point with Bader charges (6 atoms, 360 k-points): 20 s on 4 vCPUs (Intel Xeon)."]}}